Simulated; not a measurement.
{"formula": "Zn2(TeO3)F2", "space_group": "Pnma", "property": "lattice thermal conductivity", "of": {"temperature_K": 600}, "method": {"name": "the phonons' Boltzmann equation with three-phonon, four-phonon and isotope scattering, and wave-like tunnelling between branches, on forces from r²SCAN", "program": "The DFT code, phono3py 4.13 and FourPhonon 1.3, with our own scripts for the force constants", "known_error": "In our tests near 300 K, some in PBEsol, crystals that were too anharmonic for this method or had imaginary modes came out at 0.3 to 4 times the measured value."}, "notes": ["The crystal is taken as perfectly ordered, and any mixing of its elements on one kind of site, as in a solid solution, would usually lower the conductivity, and greatly if their masses differ widely.", "Wavevectors q are in the reciprocal axes of the conventional cell.", "The values leave out spin–orbit coupling.", "The remaining notes are on the crystal's structure and ground state.", "The gap in r²SCAN is typically 20 to 30% too narrow, by our tests."], "caution": "Some of these results are doubtful; see the notes after them.", "structure": {"cell": {"a": 7.452, "b": 10.166, "c": 5.246}, "sites": [["Zn", "8d", 0.0835, 0.0694, 0.2415], ["Te", "4c", 0.3003, 0.25, 0.6851], ["O", "4c", 0.1489, 0.25, 0.3896], ["O", "8d", 0.0413, 0.6166, 0.086], ["F", "8d", 0.162, 0.5421, 0.5701]], "relaxed_in": "r²SCAN", "starting_structure": "a guess, made by putting other elements into another crystal's structure, and relaxing or resizing it with learned potentials"}, "values": {"conductivity_W_per_m_K": null}, "ground_state": {"method": "r²SCAN", "program": "dft", "energy_above_hull_meV_per_atom": 0, "magnetic_order": "none"}, "notes_on_the_results": {"notes": ["The conductivity isn't settled, since at 600 K the calculated widths of its phonons are on average 8.3% of their frequencies, and we trust this perturbation theory only up to 8%. The fitted force constants give no imaginary phonon.", "The solution itself came to 1.63 W/(m K), as a mean over directions. That and the figures below may be far off, and count as no values. In our tests, crystals that were too anharmonic mostly came out at 0.4 to 0.9 times their measured conductivities, but CuI at 4 times. The force constants were fitted to the forces in 46 randomly displaced supercells, with Born charges found by perturbation theory with r²SCAN.", "By direction, the solution came to 1.35 W/(m K) along a, 2.23 along b and 1.29 along c.", "The heat capacity is 3.15 MJ/(m³ K). In displacements as large as classical thermal motion's, the cubic forces are 24% of the harmonic ones. The strongest bonds set that figure, which says little of a loosely held atom. Over all the modes, most of which carry little heat, the phonons' widths are on average 8.3% of their frequencies. Four-phonon collisions make 12% of the scattering of those that carry the heat.", "Half of the heat is carried by phonons below 51 cm⁻¹, and nine tenths below 265, in a spectrum that reaches 807 and whose widest gap runs from 502 to 619. Half is carried by free paths of over 7.1 nm, in modes that hold 0.63% of the heat capacity. Half is carried by phonons that are faster than 2.4 km/s, and half by those that live longer than 2.7 ps. These medians follow whichever modes still carry the heat, so more scattering can raise them.", "By frequency, in steps of 100 cm⁻¹ from zero, the shares of the heat are 75, 13, 3, 2, 1, 0 and 3%, with 4% above 700. By branch, counted from the lowest at each wavevector, the first 6 carry 20, 26, 18, 3, 4 and 1%, and the other 90 together 28%.", "These are the 8 modes with the largest shares of the heat on this mesh of 175 wavevectors, each with its number of equivalent wavevectors, its frequency, speed and lifetime, and their joint share: branch 2 at q = (0, 1/5, 0), ×2, 19 cm⁻¹, 2.9 km/s, 41 ps, 5.5%; branch 2 at q = (1/5, 0, 0), ×2, 26 cm⁻¹, 2.7 km/s, 20 ps, 3.9%; branch 3 at q = (0, 1/5, 0), ×2, 35 cm⁻¹, 5.1 km/s, 8.8 ps, 3.7%; branch 3 at q = (0, 0, 1/7), ×2, 39 cm⁻¹, 3.9 km/s, 7.2 ps, 2.8%; branch 3 at q = (0, 1/5, 1/7), ×4, 52 cm⁻¹, 4.2 km/s, 3.8 ps, 2.6%; branch 3 at q = (1/5, 1/5, 0), ×4, 53 cm⁻¹, 3.9 km/s, 3.8 ps, 2.4%; branch 2 at q = (0, 1/5, 1/7), ×4, 30 cm⁻¹, 2.6 km/s, 8.2 ps, 2.3%; branch 1 at q = (1/5, 1/5, 1/7), ×8, 36 cm⁻¹, 2.3 km/s, 5.2 ps, 2.0%. The modes nearest Γ also stand for the longer waves that the mesh misses, so their shares, and those of the lowest frequencies, depend on the mesh.", "It would be 8% higher without four-phonon scattering, 1% higher with one isotope of each element, and the same by relaxation times. Tunnelling between modes gives 41% of it, or 0.66 W/(m K), which is left out of the shares of the heat above. Our own correction for the longest sound waves, which phono3py's mesh samples poorly, gives 9% of the conductivity. In grains of 100 nm, whose walls scatter every phonon, it is 1.49 W/(m K), or 91% as much. That includes 0.66 W/(m K) of tunnelling, which was calculated again with the walls' scattering added to the modes' widths. Of the heat in those grains, tunnelling aside, half is carried below 55 cm⁻¹ and nine tenths below 334, and the lowest three branches carry 58%. With tunnelling, the conductivity within such a grain is 1.24 W/(m K) along a, 2.02 along b and 1.20 along c. Tunnelling isn't calculated again for the mean values without four-phonon scattering and with one isotope of each element, but is held at 0.66 W/(m K).", "By the fitted force constants, the lowest optical mode at Γ is 68 cm⁻¹, with 49% of its kinetic energy on Te and 40% on Zn; and the lowest mode of the waves that double the cell, at q = (0, 1/2, 0), is 43 cm⁻¹, moving the atoms mostly along c, with 39% of its kinetic energy on Zn, 38% on Te and 13% on O. A mode can be low because its atoms are heavy, so these shares needn't show which atom is held most loosely.", "At 600 K its phonons are strongly damped. Heat then also shifts their frequencies, which is left out, and can change the value by a third or more.", "A separate calculation of its harmonic spectrum, by frozen waves, found no imaginary mode at its own wavevectors."]}, "run_times": {"this_property": ["Drawing of randomly displaced supercells: 2 s on 4 vCPUs (AMD EPYC).", "r²SCAN single point, 50 runs: from 10 s (96 atoms, 3 k-points) to 43 s (160 atoms, 6 k-points) on 16 vCPUs (AMD EPYC), summing to 16 min.", "r²SCAN DFPT permittivity and Born charges with their ground state (32 atoms, 45 k-points, further k-points of its own for the field's response): 25 s on 16 vCPUs (AMD EPYC).", "phono3py and FourPhonon, phonon Boltzmann transport with three-phonon scattering and randomly sampled four-phonon processes, after a fit of force constants to given forces (32 atoms, 175 three-phonon q-points): 6.2 min on 16 vCPUs (Intel Xeon).", "Together these used 6.1 vCPU-hours."]}}